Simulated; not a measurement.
{"formula": "TiCu9In2", "space_group": "R-3m", "property": "plasma frequency and Fermi velocity", "method": {"name": "r²SCAN", "program": "The DFT code and BoltzTraP2 26.3.1", "known_error": "In our tests on 28 metals, its plasma frequencies missed the measured ones by 13% in the median and were mostly too high, most of all in the magnets Fe and FeSn, at 1.7 and 2.6 times the measured."}, "notes": ["BoltzTraP2 interpolated the bands from 10220 irreducible k-points. The sums over the Fermi surface are at 300 K, without spin–orbit coupling, averaged over magnetic domains. The plasma frequency is Drude's, unscreened. All electrons are taken to have one mean free path λ, which isn't calculated. Correlations that make electrons heavier are left out.", "These are the figures of the magnetic order that is given, and can change much with that order.", "The remaining notes are on the crystal's structure and ground state.", "r²SCAN can give a metal moments that are too large, or that the real one lacks, and can choose the wrong order."], "values": {"plasma_frequency_eV": 3.44, "rms_fermi_velocity_1e5_m_per_s": 3.77, "resistivity_times_mean_free_path_1e-16_ohm_m2": 17.7, "lowest_plasma_frequency_eV": 3.24, "highest_plasma_frequency_eV": 3.53, "resistivity_times_mean_free_path_along_best_axis_1e-16_ohm_m2": 17.1, "resistivity_times_mean_free_path_along_worst_axis_1e-16_ohm_m2": 18.9}, "structure": {"cell": {"a": 4.885, "c": 24.05}, "sites": [["Ti", "3a", 0, 0, 0], ["Cu", "3b", 0, 0, 0.5], ["Cu", "6c", 0, 0, 0.3336], ["Cu", "18h", 0.1653, 0.8347, 0.2506], ["In", "6c", 0, 0, 0.1374]], "relaxed_in": "r²SCAN", "starting_structure": "a calculated one from the Alexandria database"}, "ground_state": {"method": "r²SCAN", "program": "dft", "energy_above_hull_meV_per_atom": 77, "magnetic_order": "antiferromagnetic"}, "notes_on_the_results": {"notes": ["The plasma frequency is 3.53 eV in the ab plane and 3.24 along c, with a root mean square of 3.44. On their own k-mesh, these sums have 0.44 states per eV and atom at the Fermi level.", "The resistivity times λ is 17.1 × 10⁻¹⁶ Ω m² in the ab plane and 18.9 along c, with a harmonic mean of 17.7."]}, "run_times": {"this_property": ["r²SCAN single point with band energies, 90 runs (24 atoms, 250 k-points, spin-polarised): from 60 s (bands at 181 k-points) to 5.8 min (bands at 160 k-points) on 16 vCPUs, summing to 4.9 h.", "BoltzTraP2, band interpolation and Boltzmann transport, 4 runs (24 atoms, 22 bands): from 4 s (72 irreducible k-points) to 11 s (1,268 irreducible k-points) on 4 vCPUs (AMD EPYC), summing to 25 s.", "BoltzTraP2, band interpolation and Boltzmann transport, 2 runs (24 atoms, 22 bands): 32 s (3,540 irreducible k-points) and 4.8 min (10,220 irreducible k-points) on 32 vCPUs.", "Together these used 81 vCPU-hours."]}}